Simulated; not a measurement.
{"material": "amorphous SiO₂/largely crystalline HfO₂ with an oxide layer of 50% Be and 50% Ga", "family": "dipole layers between amorphous silica and largely crystalline hafnia", "design": {"dopant": "Be", "codopant": "Ga", "share": 50}, "added_cations_1e14_per_cm2": {"Be": 3.63, "Ga": 3.63}, "method": "Learned potentials made this structure. NEP89 quenched the two films, and PET-MAD relaxed them, and then, with every mass set to 25 u, melted the middle of the stack at 5000 K, held it at 3200 K for 4.5 ps, cooled it to 1400 K in 9 ps and then to 100 K, and relaxed it. r²SCAN at 500 eV (PAW, Γ point, dipole correction) then relaxed it for up to 12 steps, towards 0.12 eV/Å. Atoms tagged 0 stayed where the potentials put them, and those tagged 2 moved as one body. The undoped stacks' and crystalline oxides' values were calculated beforehand in the DFT code, with the same PAW files. A threshold shift is the vacuum step of a blank, which is the same stack with a layer of HfO₂, less this stack's.", "check_against_measurements": "This method missed its check: for six elements, differences between mean shifts were 0.32 V off, where 0.25 was allowed and predicting no change gives 0.44. That supports a large change's direction, and not its size. The other quantities are unchecked. No measured shift was compared for Be. No measured shift was compared for Ga.", "limits": "There is no silicon channel, gate metal or fixed charge, and the layer was put at the interface by hand. The potentials have no explicit long-range electrostatics. PET-MAD's energies favour large dipoles more than r²SCAN's do, so it probably exaggerates differences between layers. The slab's free faces can set its gap. The melt's height is fixed by an assumed volume for each oxide, which the added thickness mostly repeats.", "note": "This is one small glass. Its step scatters from glass to glass by 0.6 to 1.2 V, depending on the layer, so only the mean of many is a prediction. A state's shares are as the DFT code divides it among the atoms, and another division would give other shares.", "zero_of_the_shifts": "The blank only adds HfO₂ to HfO₂, which should shift nothing, yet its vacuum step lies 0.26 ± 0.05 V from that of the stack with no layer, for an unknown cause. So the zero of these shifts is unsure by about that much, and those from the blank were mostly more negative than the measured ones.", "threshold_shift_of_all_cells_V": {"mean": 0.03, "standard_error": 0.076, "cells": 126, "mean_from_the_stack_with_no_layer": 0.293}, "r2SCAN": {"vacuum_step_hafnia_less_silica_eV": -0.997, "slab_gap_eV": 4.507, "highest_filled_state_shares": {"Si": 0.03, "O": 0.96, "Hf": 0.01, "Ga": 0.0, "Be": 0.0}, "lowest_empty_state_shares": {"Si": 0.0, "O": 0.41, "Hf": 0.57, "Ga": 0.01, "Be": 0.01}, "threshold_shift_V": 0.6, "largest_force_left_eV_per_angstrom": 0.07, "dopants": {"Be": {"effective_coordination_number": 3.61, "oxygen_bond_angstrom": 1.621, "share_of_its_oxygens_on_Si": 0.54, "share_of_its_oxygens_on_Hf": 0.54}, "Ga": {"effective_coordination_number": 4.43, "oxygen_bond_angstrom": 1.896, "share_of_its_oxygens_on_Si": 0.44, "share_of_its_oxygens_on_Hf": 0.67}}, "Si_O_Si_bridges": 41, "oxygens_on_one_Si": 15, "O_O_bonds": 0}, "structure_from_the_learned_potentials": {"cell_angstrom": [10.5, 10.5, 29.0], "elements": "Si O O Si Si Si Si O O Si Si O Si O O O O O O Si O O Si O O O O Si O Si O Si O O O O O O Si O O O Si O Si O Si Si O Si O Si Si O O Si O O O O O O O Si O Si O O O O O O O O O O Hf O O O O O O Hf Hf O Hf Hf Hf Hf O Hf O O Hf Hf Hf O O O O O O Hf Hf O O O O O O O Hf O O Hf O O O O O Hf O Hf O O O O O O O Hf O Hf O Hf Hf O O O Hf O Hf Hf Ga O Ga Be O Be O Ga O Be Ga Be O O O O O O", "tags": "111001111100101010001101100110101000101010111000011100101001101101110101111211211211111112111211211121221121112122111221211122121221121121112211111111111111111111", "positions_angstrom": [[1.048, 5.008, 14.744], [3.508, 5.221, 10.296], [0.168, 10.009, 12.048], [3.596, 3.694, 6.619], [5.059, 10.08, 8.439], [6.93, 8.547, 13.595], [1.095, 8.699, 12.264], [10.352, 2.108, 11.519], [3.829, 1.328, 16.824], [3.63, 1.356, 15.234], [6.963, 6.134, 8.206], [6.933, 4.547, 8.497], [0.354, 0.684, 10.952], [4.485, 0.013, 5.228], [8.434, 1.021, 17.011], [4.47, 0.942, 7.743], [4.346, 0.76, 11.896], [0.477, 1.61, 7.886], [4.698, 9.013, 7.291], [1.615, 8.083, 7.078], [0.877, 8.45, 13.862], [10.266, 6.05, 9.328], [4.222, 6.594, 6.572], [0.075, 4.785, 11.645], [8.516, 3.734, 10.492], [10.227, 4.294, 7.228], [6.672, 10.283, 8.605], [3.275, 10.35, 11.006], [6.014, 7.856, 14.782], [5.058, 1.201, 6.226], [2.162, 6.042, 14.256], [3.952, 9.093, 5.827], [9.989, 0.134, 9.702], [4.401, 7.62, 5.291], [2.312, 8.982, 5.869], [0.42, 6.954, 7.005], [8.456, 8.612, 14.167], [8.428, 6.353, 7.504], [3.08, 3.835, 9.519], [5.656, 6.439, 7.314], [9.678, 1.188, 14.358], [4.059, 3.789, 8.166], [4.925, 2.478, 11.562], [4.104, 6.539, 12.56], [7.32, 3.284, 9.501], [4.502, 2.638, 5.775], [7.608, 0.792, 7.706], [0.862, 3.185, 7.703], [8.03, 2.126, 8.578], [7.127, 6.843, 11.029], [1.94, 0.658, 10.536], [10.184, 6.184, 10.924], [9.959, 5.845, 7.744], [2.048, 3.235, 6.603], [8.664, 6.524, 11.399], [10.395, 0.1, 8.14], [6.989, 7.2, 9.455], [1.39, 3.783, 9.13], [3.802, 5.15, 5.97], [4.199, 9.788, 9.786], [6.108, 2.662, 10.401], [8.996, 0.065, 7.277], [4.403, 5.798, 15.246], [4.537, 5.407, 11.553], [0.916, 9.347, 7.879], [9.537, 3.513, 11.737], [3.582, 2.676, 10.534], [6.102, 5.605, 11.147], [6.688, 1.162, 6.39], [0.648, 7.388, 11.443], [2.917, 7.122, 7.487], [4.649, 3.985, 12.391], [3.34, 10.474, 19.537], [0.842, 2.042, 16.816], [9.57, 2.472, 18.754], [6.717, 0.211, 23.772], [7.391, 2.803, 17.352], [6.477, 1.57, 18.798], [8.647, 5.988, 22.131], [1.418, 4.911, 16.362], [0.936, 3.561, 14.112], [9.911, 3.947, 21.39], [1.624, 3.386, 19.004], [8.083, 0.396, 15.047], [2.584, 8.732, 18.572], [7.229, 4.488, 18.563], [2.614, 1.537, 18.321], [5.034, 7.054, 19.015], [0.174, 2.334, 20.55], [5.245, 5.788, 22.641], [0.883, 8.348, 19.335], [5.598, 2.142, 20.753], [6.879, 8.098, 19.349], [3.557, 9.379, 22.599], [6.907, 10.084, 18.478], [10.327, 5.88, 20.83], [7.584, 7.566, 21.425], [3.956, 2.434, 19.585], [8.691, 3.585, 13.107], [1.151, 7.614, 16.331], [6.629, 4.789, 23.615], [3.232, 6.955, 17.891], [0.349, 7.488, 21.895], [5.477, 9.83, 22.581], [5.646, 3.518, 14.542], [6.037, 6.261, 20.787], [7.391, 2.654, 21.682], [9.075, 7.346, 20.002], [10.076, 9.678, 16.092], [3.596, 7.836, 20.268], [1.969, 2.451, 21.516], [9.914, 5.354, 18.826], [2.721, 0.522, 21.344], [6.043, 7.858, 22.751], [6.076, 6.346, 17.32], [8.063, 6.357, 18.42], [4.469, 5.023, 18.971], [6.362, 0.243, 20.964], [4.603, 4.074, 21.618], [1.806, 10.195, 17.341], [3.49, 6.519, 23.143], [3.138, 4.231, 20.28], [5.687, 3.678, 16.707], [1.748, 9.379, 15.441], [8.526, 9.245, 22.042], [9.87, 0.779, 21.486], [6.822, 9.82, 16.476], [8.882, 2.375, 23.721], [8.669, 7.031, 16.752], [1.818, 5.614, 21.109], [4.437, 1.265, 22.168], [9.812, 7.723, 15.378], [2.129, 0.818, 14.728], [8.159, 0.903, 22.602], [10.07, 5.774, 14.584], [10.184, 9.229, 20.745], [8.283, 4.03, 22.816], [4.935, 9.018, 17.96], [0.948, 0.748, 19.439], [8.912, 9.953, 19.07], [2.44, 7.646, 21.899], [1.436, 9.578, 21.647], [10.179, 0.418, 17.791], [0.102, 3.898, 17.634], [2.801, 6.503, 16.18], [2.649, 9.138, 11.931], [5.147, 9.148, 15.986], [3.659, 6.141, 13.906], [7.023, 2.164, 15.279], [5.678, 4.774, 17.835], [6.703, 7.973, 12.113], [0.659, 1.984, 14.903], [3.784, 2.843, 14.718], [5.92, 6.321, 15.513], [8.607, 4.547, 14.618], [5.417, 0.585, 13.267], [5.835, 2.097, 12.988], [6.71, 10.17, 13.521], [4.636, 0.208, 14.679], [3.456, 8.447, 15.627], [9.008, 3.855, 16.331], [6.884, 5.218, 14.709]]}, "structure_after_r2SCAN": {"cell_angstrom": [10.5, 10.5, 29.0], "elements": "Si O O Si Si Si Si O O Si Si O Si O O O O O O Si O O Si O O O O Si O Si O Si O O O O O O Si O O O Si O Si O Si Si O Si O Si Si O O Si O O O O O O O Si O Si O O O O O O O O O O Hf O O O O O O Hf Hf O Hf Hf Hf Hf O Hf O O Hf Hf Hf O O O O O O Hf Hf O O O O O O O Hf O O Hf O O O O O Hf O Hf O O O O O O O Hf O Hf O Hf Hf O O O Hf O Hf Hf Ga O Ga Be O Be O Ga O Be Ga Be O O O O O O", "tags": "111001111100101010001101100110101000101010111000011100101001101101110101111211211211111112111211211121221121112122111221211122121221121121112211111111111111111111", "positions_angstrom": [[0.972, 4.902, 14.632], [3.5, 5.206, 10.285], [0.162, 10.0, 12.034], [3.596, 3.694, 6.619], [5.059, 10.08, 8.439], [6.846, 8.476, 13.55], [1.068, 8.672, 12.21], [10.358, 2.104, 11.474], [3.7, 1.218, 16.72], [3.538, 1.273, 15.126], [6.963, 6.134, 8.206], [6.933, 4.547, 8.497], [0.342, 0.669, 10.931], [4.485, 0.013, 5.228], [8.393, 0.957, 16.876], [4.47, 0.942, 7.743], [4.31, 0.73, 11.857], [0.477, 1.61, 7.886], [4.698, 9.013, 7.291], [1.615, 8.083, 7.078], [0.811, 8.353, 13.787], [10.254, 6.019, 9.322], [4.222, 6.594, 6.572], [0.064, 4.78, 11.65], [8.527, 3.745, 10.456], [10.227, 4.294, 7.228], [6.672, 10.283, 8.605], [3.249, 10.319, 10.975], [5.939, 7.774, 14.736], [5.058, 1.201, 6.226], [2.094, 5.932, 14.148], [3.952, 9.093, 5.827], [9.969, 0.115, 9.694], [4.401, 7.62, 5.291], [2.312, 8.982, 5.869], [0.42, 6.954, 7.005], [8.372, 8.528, 14.112], [8.428, 6.353, 7.504], [3.072, 3.826, 9.508], [5.656, 6.439, 7.314], [9.589, 1.091, 14.224], [4.059, 3.789, 8.166], [4.911, 2.454, 11.524], [4.097, 6.524, 12.525], [7.318, 3.284, 9.488], [4.502, 2.638, 5.775], [7.608, 0.792, 7.706], [0.862, 3.185, 7.703], [8.03, 2.126, 8.578], [7.113, 6.804, 11.005], [1.922, 0.631, 10.498], [10.164, 6.166, 10.908], [9.959, 5.845, 7.744], [2.048, 3.235, 6.603], [8.648, 6.511, 11.394], [10.395, 0.1, 8.14], [6.975, 7.201, 9.447], [1.39, 3.783, 9.13], [3.802, 5.15, 5.97], [4.183, 9.759, 9.767], [6.103, 2.654, 10.376], [8.996, 0.065, 7.277], [4.326, 5.692, 15.167], [4.535, 5.382, 11.532], [0.916, 9.347, 7.879], [9.532, 3.497, 11.704], [3.57, 2.656, 10.509], [6.102, 5.555, 11.119], [6.688, 1.162, 6.39], [0.636, 7.386, 11.354], [2.917, 7.122, 7.487], [4.635, 3.959, 12.371], [3.185, 10.29, 19.428], [0.73, 1.91, 16.709], [9.453, 2.359, 18.652], [6.57, 0.036, 23.66], [7.296, 2.671, 17.273], [6.369, 1.438, 18.715], [8.5, 5.812, 22.019], [1.323, 4.795, 16.256], [0.861, 3.452, 14.012], [9.764, 3.772, 21.278], [1.509, 3.237, 18.892], [8.02, 0.307, 14.964], [2.433, 8.555, 18.431], [7.126, 4.362, 18.479], [2.483, 1.381, 18.212], [4.905, 6.888, 18.93], [0.029, 2.166, 20.448], [5.098, 5.612, 22.529], [0.732, 8.205, 19.205], [5.448, 1.989, 20.652], [6.745, 7.938, 19.286], [3.41, 9.204, 22.487], [6.739, 9.929, 18.461], [10.18, 5.705, 20.729], [7.436, 7.39, 21.313], [3.807, 2.252, 19.5], [8.653, 3.53, 13.049], [1.088, 7.538, 16.267], [6.482, 4.614, 23.503], [3.126, 6.777, 17.793], [0.202, 7.313, 21.783], [5.33, 9.655, 22.469], [5.573, 3.451, 14.487], [5.88, 6.088, 20.691], [7.244, 2.479, 21.57], [8.942, 7.189, 19.905], [9.99, 9.579, 15.981], [3.438, 7.659, 20.15], [1.822, 2.275, 21.404], [9.805, 5.22, 18.717], [2.574, 0.347, 21.232], [5.896, 7.683, 22.639], [5.977, 6.212, 17.232], [7.96, 6.22, 18.299], [4.362, 4.847, 18.872], [6.215, 0.068, 20.852], [4.456, 3.899, 21.506], [1.698, 10.069, 17.242], [3.344, 6.344, 23.031], [3.002, 4.067, 20.164], [5.593, 3.559, 16.63], [1.698, 9.296, 15.336], [8.379, 9.07, 21.93], [9.723, 0.604, 21.374], [6.715, 9.768, 16.44], [8.735, 2.199, 23.609], [8.583, 6.923, 16.647], [1.671, 5.438, 20.997], [4.29, 1.09, 22.056], [9.746, 7.634, 15.298], [2.042, 0.725, 14.612], [8.012, 0.728, 22.49], [10.005, 5.691, 14.503], [10.037, 9.06, 20.64], [8.136, 3.855, 22.704], [4.829, 8.867, 17.887], [0.817, 0.605, 19.331], [8.766, 9.816, 18.956], [2.294, 7.471, 21.787], [1.289, 9.402, 21.535], [10.06, 0.274, 17.69], [0.008, 3.767, 17.534], [2.707, 6.369, 16.076], [2.624, 9.109, 11.902], [5.068, 9.065, 15.919], [3.602, 6.064, 13.831], [6.948, 2.076, 15.204], [5.586, 4.64, 17.752], [6.638, 7.924, 12.066], [0.561, 1.877, 14.795], [3.708, 2.758, 14.624], [5.833, 6.225, 15.459], [8.525, 4.48, 14.556], [5.361, 0.531, 13.202], [5.807, 2.041, 12.938], [6.624, 10.092, 13.465], [4.547, 0.124, 14.587], [3.383, 8.352, 15.569], [8.906, 3.775, 16.258], [6.808, 5.147, 14.641]]}, "run_times": ["melt and quench of 2 cells with the learned potential PET-MAD, 64 runs (162 atoms): 2,162 to 5,181 s each on 4 vCPUs (AMD EPYC, Intel Xeon).", "r²SCAN relaxation, 127 runs (162 atoms): 99 to 544 s each on 16 vCPUs (AMD EPYC, Intel Xeon).", "HSE06 single point, 4 runs (162 atoms): 390 to 727 s each on 16 vCPUs (AMD EPYC, Intel Xeon)."]}